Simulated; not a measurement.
{"formula": "NiPd4Cu", "space_group": "P4/mmm", "property": "relaxed structure and formation energy", "method": {"name": "r²SCAN", "program": "dft", "known_error": "On magnetic metals in our tests, it missed measured formation enthalpies by 0.08 eV per atom and volumes by 2% on average. Its competing phases and elements may have used any of our builds. Put on one zero, their energies agreed within 0.13 meV per atom in nine of ten, but about one magnetic run in fifty ended in another state."}, "notes": ["A learned potential took the relaxation's first steps, and DFT finished it. No distortion of lower symmetry was looked for, except any that an order of spins or orbitals brings, so the crystal may be unstable against one.", "The hull is built from a list of measured and predicted phases of these elements, in the same method. Most of those were relaxed by a learned potential and then loosely by DFT, which in a few left the potential's cell as it was.", "In our tests the cohesive energies of 22 transition metals missed by 0.4 eV per atom on average, and a compound carries its elements' errors in proportion.", "The states at the Fermi level are averaged over about 0.1 eV.", "A label such as Pd1 counts that element's sites, in the structure's order.", "The formation energy is relative to ferromagnetic fcc Ni, fcc Pd (ferromagnetic in r²SCAN, unlike the real metal; the moments lower that metal by about 10 meV per Pd atom) and fcc Cu.", "Our list of phases has no other structure of this formula, so none was compared.", "r²SCAN can give a metal moments that are too large, or that the real one lacks, and can choose the wrong order."], "caution": "Some of these results are doubtful; see the notes after them.", "structure": {"cell": {"a": 2.746, "c": 10.915}, "sites": [["Ni", "1a", 0, 0, 0], ["Pd", "2g", 0, 0, 0.3396], ["Pd", "2h", 0.5, 0.5, 0.1548], ["Cu", "1d", 0.5, 0.5, 0.5]], "relaxed_in": "r²SCAN", "before_relaxation": {"source": "a calculated one from the Alexandria database", "space_group": "P4/mmm", "cell": {"a": 2.766, "c": 11.126}, "sites": [["Ni", "1a", 0, 0, 0], ["Pd", "2g", 0, 0, 0.3387], ["Pd", "2h", 0.5, 0.5, 0.1553], ["Cu", "1d", 0.5, 0.5, 0.5]]}}, "values": {"formation_energy_eV_per_atom": -0.054, "energy_above_hull_meV_per_atom": 2, "cohesive_energy_eV_per_atom": 4.21, "band_gap_eV": 0.0, "states_at_fermi_level_per_eV_per_atom": 0.67, "unenhanced_sommerfeld_coefficient_mJ_per_K2_per_mol_of_atoms": 1.58, "density_g_per_cm3": 11.06, "volume_Å3_per_atom": 13.72, "magnetic_order": "ferromagnetic", "kind_of_order_is_decided_in_this_method": false, "net_moment_μB_per_formula_unit": 1.87, "dimensions_of_bonding": 3, "is_polar": false, "nearest_neighbours_Å": {"Ni–Pd": 2.57, "Pd–Cu": 2.61}, "neighbours": {"Ni": "8 Pd at 2.57 Å and 4 Ni at 2.75 Å [cuboctahedron]", "Pd1": "4 Cu at 2.61 Å and 8 Pd (4 at 2.75 and 4 at 2.80 Å) [cuboctahedron]", "Pd2": "4 Ni at 2.57 Å and 8 Pd (4 at 2.75 and 4 at 2.80 Å) [cuboctahedron]", "Cu": "8 Pd at 2.61 Å and 4 Cu at 2.75 Å [cuboctahedron]"}, "lowest_mixture_of_other_formulas": [{"formula": "NiPd3", "space_group": "P4/mmm", "share_of_atoms": 0.667, "formation_energy_eV_per_atom": -0.023, "structure_is_by_analogy": true}, {"formula": "PdCu", "space_group": "Pm-3m", "share_of_atoms": 0.333, "formation_energy_eV_per_atom": -0.124, "structure_is_from": "the Materials Project"}], "energy_above_that_mixture_meV_per_atom": 2}, "notes_on_the_results": {"notes": ["The relaxed crystal is itself among the listed phases, one from Alexandria.", "The magnetic order is undecided, since the lowest states are too close to rank with confidence."]}, "run_times": {"relaxation_and_ground_state": ["The learned potential PET-OMat, first guess at the structure, which DFT may not use (6 atoms): 10 s on 4 vCPUs (AMD EPYC).", "r²SCAN single point, 11 runs: from 9 s (6 atoms, 128 k-points, spin-polarised) to 29 s (6 atoms, 1,296 k-points, spin-polarised) on 4 vCPUs (AMD EPYC), summing to 3.5 min.", "r²SCAN single point, 4 runs (spin-polarised): from 23 s (12 atoms, 648 k-points) to 40 s (24 atoms, 144 k-points, light settings) on 16 vCPUs (AMD EPYC), summing to 2.1 min.", "r²SCAN relaxation, 3 runs (spin-polarised): from 10 s (6 atoms, 484 k-points, 5 steps) to 37 s (12 atoms, 648 k-points, 5 steps) on 16 vCPUs (AMD EPYC), summing to 62 s.", "r²SCAN single point, 2 runs (12 atoms, spin-polarised, light settings): 16 s (300 k-points) and 20 s (288 k-points) on 16 vCPUs (AMD EPYC).", "r²SCAN single point with band energies (6 atoms, 1,296 k-points, bands at 255 k-points, spin-polarised): 17 s on 16 vCPUs (AMD EPYC).", "Together these used 79 vCPU-minutes."]}}